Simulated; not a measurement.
{"formula": "Rb2NaSbCl6", "space_group": "P2_1/c", "property": "Mössbauer parameters", "of": {"nucleus": "121Sb"}, "method": {"name": "r²SCAN+rVV10", "program": "dft", "known_error": "In our tests its isomer shifts missed 16 measured ones by 0.5 mm/s on average, and its quadrupole couplings missed 83 measured ones of various elements, three of them Sb's, by 10% in the median."}, "notes": ["The parameters are for atoms at rest. Velocities are for the γ ray of 37.13 keV. The coupling is eQVzz, for the ground level's tabulated quadrupole moment Q of −543 mb (Stone, IAEA, INDC(NDS)-0833, 2021).", "The isomer shift is against InSb, from the density at the nucleus by a straight line that is fitted to the measured shifts of 16 sites. In our tests that line put InSb itself at +0.47 mm/s, and not at zero. How well it ranks similar crystals hasn't been tested.", "Spin–orbit coupling is left out, which can move the gradients at and beside Sb. In our tests it moved some heavy elements' by next to nothing, and Bi's in Bi₂Se₃ by over half.", "The remaining notes are on the crystal's structure and ground state.", "The gap of a halide in r²SCAN+rVV10 is typically 25 to 35% too narrow, by our tests.", "With spin–orbit coupling a gap in r²SCAN+rVV10 is usually too narrow, so it needn't be nearer the real one than the gap without."], "values": {"sites": {"Sb": {"isomer_shift_mm_per_s": -10.92, "quadrupole_coupling_mm_per_s": 0.23, "Vzz_1e21_V_per_m2": -0.52, "asymmetry": 0.71, "Vzz_axis": "at 56° to its shortest bond (to Cl)"}}}, "structure": {"cell": {"a": 7.288, "b": 7.558, "c": 12.796, "beta": 124.46}, "sites": [["Rb", "4e", 0.2321, 0.0612, 0.7501], ["Na", "2a", 0, 0, 0], ["Sb", "2d", 0.5, 0, 0.5], ["Cl", "4e", 0.1665, 0.1969, 0.4631], ["Cl", "4e", 0.2706, 0.7071, 0.4651], ["Cl", "4e", 0.3243, 0.0077, 0.2537]], "relaxed_in": "r²SCAN+rVV10", "starting_structure": "a calculated one from the Alexandria database"}, "ground_state": {"method": "r²SCAN+rVV10", "program": "dft", "energy_above_hull_meV_per_atom": 9, "magnetic_order": "none"}, "notes_on_the_results": {"notes": ["By Löwdin's projections, Sb's valence shell holds 1.96 s and 1.91 p electrons, of which the p orbital along the axis of Vzz holds 0.64 electrons, and the two across it 0.63 each on average. These counts move charge from anions to cations, so they compare only between sites with like neighbours, and to about 0.03 electron. In our tests an imbalance of under 0.2 electron followed the gradient poorly. In a few test crystals an s electron was worth about −19 mm/s of shift, and a p electron +1."]}, "run_times": {"this_property": ["r²SCAN+rVV10 single point with electric field gradients (20 atoms, 72 k-points): 6 s on 16 vCPUs (AMD EPYC).", "r²SCAN+rVV10 single point (20 atoms, 72 k-points): 25 s on 16 vCPUs (Intel Xeon).", "Together these used 8.3 vCPU-minutes."]}}